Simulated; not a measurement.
{"formula": "Sr3Lu4O9", "space_group": "R3", "property": "second-order optical susceptibility", "method": {"name": "r²SCAN perturbation theory to third order, for the electrons at low frequency with the ions held", "program": "The DFT code, with our own scripts for the figures over directions", "known_error": "In our tests on 17 crystals with gaps over 1.5 eV in r²SCAN, a main entry was typically 15% from the one measured with infrared light and at worst 3 times it, in NaNO₂, and small entries were far rougher."}, "notes": ["The response has local fields but no excitons, and keeps r²SCAN's own gap, which is about 3.8 eV on its k-mesh, though a mesh can miss the band edges.", "d is half of χ⁽²⁾, in Voigt's notation with x along a and z along c. Symmetry, and Kleinman's at low frequency, gives the entries that aren't listed, and all change sign in the inverted crystal.", "A powder's d is Kurtz and Perry's root mean square over orientations, which ignores phase matching. The largest d is a size, without its sign.", "Miller's ratio is the powder's d over the cube of the mean linear susceptibility.", "The remaining notes are on the crystal's structure and ground state.", "The gap in r²SCAN is typically 20 to 30% too narrow, by our tests."], "structure": {"cell": {"a": 5.862, "c": 24.71}, "sites": [["Sr", "3a", 0, 0, 0], ["Sr", "3a", 0, 0, 0.1704], ["Sr", "3a", 0, 0, 0.568], ["Lu", "3a", 0, 0, 0.3047], ["Lu", "3a", 0, 0, 0.4296], ["Lu", "3a", 0, 0, 0.743], ["Lu", "3a", 0, 0, 0.8685], ["O", "9b", 0.0218, 0.6133, 0.0351], ["O", "9b", 0.0821, 0.3449, 0.4775], ["O", "9b", 0.0875, 0.7491, 0.9188]], "relaxed_in": "r²SCAN", "starting_structure": "a guess, made by putting other elements into another crystal's structure, and relaxing or resizing it with learned potentials"}, "values": {"powder_d_pm_per_V": 1.4, "largest_d_with_pump_and_harmonic_polarised_alike_pm_per_V": 2.0, "light_polarised_for_that_d": "at θ = 86° from z and φ = 57° from x", "d_pm_per_V": {"d11": -1.96, "d33": 0.57, "d22": -0.29, "d31": 0.14}, "refractive_indices_for_light_polarised": {"across c": 1.922, "along c": 1.951}, "miller_ratio_pm_per_V": 0.069}, "ground_state": {"method": "r²SCAN", "program": "dft", "energy_above_hull_meV_per_atom": 53, "magnetic_order": "none"}, "run_times": {"this_property": ["r²SCAN DFPT Raman tensors and χ⁽²⁾ with their ground state (16 atoms, 3×3×3 k-mesh, 4×4×4 k-mesh for the density and further k-points of its own for the field's response): 2.2 min on 16 vCPUs (AMD EPYC)."]}}